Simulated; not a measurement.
{"formula": "La2Sn2O7", "space_group": "Fd-3m", "property": "lattice thermal conductivity", "of": {"temperature_K": 600}, "method": {"name": "the phonons' Boltzmann equation with three-phonon, four-phonon and isotope scattering, and wave-like tunnelling between branches, on forces from r²SCAN", "program": "The DFT code, phono3py 4.13 and FourPhonon 1.3, with our own scripts for the force constants", "known_error": "In our test of r²SCAN near 300 K on 7 crystals with such strongly damped phonons, it was typically a factor of 1.4 from the measured value, and mostly too low."}, "notes": ["The crystal is taken as perfectly ordered, and any mixing of its elements on one kind of site, as in a solid solution, would usually lower the conductivity, and greatly if their masses differ widely.", "The conductivity is a mean over directions, for the perfect lattice as it is at 0 K, whether or not that survives to this temperature.", "The force constants were fitted to the forces in 32 randomly displaced supercells, with Born charges found by perturbation theory with r²SCAN.", "The strongest bonds set the cubic forces' share, which says little of a loosely held atom.", "The carriers' medians are weighted by the heat that each mode carries, and that of the free path needn't be the product of the other two. These medians follow whichever modes still carry the heat, so more scattering can raise them.", "Branches are counted from the lowest at each wavevector.", "The phonons' mesh has 343 wavevectors, and a listed mode's share of the heat is that of all its equivalent wavevectors together. The modes nearest Γ also stand for the longer waves that the mesh misses, so their shares, and those of the lowest frequencies, depend on the mesh.", "Tunnelling between branches is in the conductivity, and is left out of the shares of the heat and of the medians. Tunnelling isn't calculated again for any figure in grains, with one isotope or without four-phonon scattering.", "The grains' walls are taken to scatter every phonon.", "Wavevectors q are in the reciprocal axes of the conventional cell.", "The values leave out spin–orbit coupling.", "The remaining notes are on the crystal's structure and ground state.", "The gap in r²SCAN is typically 20 to 30% too narrow, by our tests."], "caution": "Some of these results are doubtful; see the notes after them.", "structure": {"origin_choice": 2, "cell": {"a": 10.728}, "sites": [["La", "16c", 0, 0, 0], ["Sn", "16d", 0.5, 0.5, 0.5], ["O", "8a", 0.125, 0.125, 0.125], ["O", "48f", 0.4201, 0.125, 0.125]], "relaxed_in": "r²SCAN", "starting_structure": "a calculated one from the Materials Project"}, "values": {"conductivity_W_per_m_K": 3.8, "isotopically_pure_conductivity_W_per_m_K": 3.8, "conductivity_in_100_nm_grains_W_per_m_K": 2.6, "lattice_thermal_diffusivity_mm2_per_s": 1.4, "isochoric_heat_capacity_MJ_per_m3_K": 2.77, "heat_carriers": {"median_free_path_nm": 45, "median_speed_km_per_s": 3.3, "median_lifetime_ps": 12, "percent_of_heat_capacity_that_carries_half_the_heat": 0.25}, "frequency_below_which_heat_is_carried_cm-1": {"50%": 51, "90%": 180}, "percent_of_heat_by_frequency_cm-1": {"0 to 50": 32, "50 to 75": 37, "75 to 100": 10, "100 to 125": 5, "125 to 150": 3, "150 to 175": 2, "175 to 200": 3, "200 to 225": 2, "225 to 250": 2, "over 250": 5}, "percent_of_heat_by_branch": {"1": 26, "2": 23, "3": 22, "4": 1, "5": 1, "6": 8, "7 to 66": 20}, "modes_that_carry_the_most_heat": [{"branch": 3, "at": "q = (1/7, 1/7, 1/7)", "equivalent_wavevectors": 8, "frequency_cm-1": 50, "speed_km_per_s": 6.4, "lifetime_ps": 15, "percent_of_heat": 10.8}, {"branch": 3, "at": "q = (2/7, 0, 0)", "equivalent_wavevectors": 6, "frequency_cm-1": 56, "speed_km_per_s": 6.1, "lifetime_ps": 22, "percent_of_heat": 10.2}, {"branch": 1, "at": "q = (1/7, 1/7, 1/7)", "equivalent_wavevectors": 8, "frequency_cm-1": 27, "speed_km_per_s": 3.3, "lifetime_ps": 52, "percent_of_heat": 10.1}, {"branch": 2, "at": "q = (1/7, 1/7, 1/7)", "equivalent_wavevectors": 8, "frequency_cm-1": 27, "speed_km_per_s": 3.3, "lifetime_ps": 52, "percent_of_heat": 10.1}, {"branch": 6, "at": "q = (3/7, 1/7, 1/7)", "equivalent_wavevectors": 24, "frequency_cm-1": 92, "speed_km_per_s": 5.6, "lifetime_ps": 3.9, "percent_of_heat": 4.5}, {"branch": 1, "at": "q = (2/7, 2/7, 0)", "equivalent_wavevectors": 12, "frequency_cm-1": 41, "speed_km_per_s": 2.9, "lifetime_ps": 24, "percent_of_heat": 4.2}, {"branch": 1, "at": "q = (3/7, 1/7, 1/7)", "equivalent_wavevectors": 24, "frequency_cm-1": 51, "speed_km_per_s": 3.2, "lifetime_ps": 10, "percent_of_heat": 3.8}, {"branch": 2, "at": "q = (3/7, 1/7, 1/7)", "equivalent_wavevectors": 24, "frequency_cm-1": 51, "speed_km_per_s": 3.0, "lifetime_ps": 8.3, "percent_of_heat": 2.8}], "heat_capacity_weighted_anharmonic_linewidth_percent_of_frequency": 4.4, "cubic_forces_at_classical_thermal_displacements_percent_of_harmonic": 20, "four_phonon_percent_of_heat_carrying_phonons_scattering": 9, "tunnelling_percent_of_conductivity": 15}, "ground_state": {"method": "r²SCAN", "program": "dft", "energy_above_hull_meV_per_atom": 0, "magnetic_order": "none"}, "notes_on_the_results": {"notes": ["The conductivity would be 8% higher without four-phonon scattering, and unchanged in the relaxation-time approximation.", "Our own correction for the longest sound waves, which phono3py's mesh samples poorly, gives 18% of the conductivity.", "At 600 K its phonons are strongly damped. Heat then also shifts their frequencies, which is left out, and can change the value by a third or more.", "A separate calculation of its harmonic spectrum, by frozen waves, found no imaginary mode at its own wavevectors."]}, "run_times": {"this_property": ["Drawing of randomly displaced supercells: 2 s on 4 vCPUs (AMD EPYC).", "r²SCAN single point, 24 runs: from 14 s (88 atoms, 4 k-points) to 73 s (110 atoms, 2×2×2 k-mesh) on 16 vCPUs, summing to 10 min.", "r²SCAN single point, 12 runs: from 22 s (66 atoms, 4 k-points) to 33 s (88 atoms, 2 k-points) on 4 vCPUs (AMD EPYC), summing to 5.2 min.", "r²SCAN DFPT permittivity and Born charges with their ground state (22 atoms, 3×3×3 k-mesh, 4×4×4 k-mesh for the field's response in a reduced basis): 76 s on 16 vCPUs (AMD EPYC).", "phono3py and FourPhonon, phonon Boltzmann transport with three-phonon scattering and randomly sampled four-phonon processes, after a fit of force constants to given forces (22 atoms, 343 three-phonon q-points): 61 s on 16 vCPUs (Intel Xeon).", "Together these used 3.7 vCPU-hours."]}}